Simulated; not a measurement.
{"formula": "TaVCrRu", "space_group": "F-43m", "property": "Bader charges", "method": {"name": "r²SCAN, with Bader's analysis of the density", "program": "our DFT code", "known_error": "In our tests on over 100 crystals, our DFT code's and VASP's mean charges of an element differed by 0.01 e in the median, and by about 0.3 e at most, in perchlorates, where our DFT code's match a calculation with all the electrons."}, "notes": ["A Bader charge is not an oxidation state: in a salt it's usually smaller, and in an alloy it also counts how the atoms share the space.", "Our own script averages the atoms' charges, and gives any maximum of the density on a bond between two like atoms of a non-metal or metalloid to those atoms.", "Electrons between the atoms, as in an electride, count as an atom's unless the density has a maximum there.", "The values leave out spin–orbit coupling.", "The remaining notes are on the crystal's structure and ground state.", "r²SCAN puts the magnetic metals Cr, Fe and Co too low in energy beside many of their compounds, so one that has been made can seem unstable, most of all where that element is among its competing phases."], "structure": {"cell": {"a": 6.075}, "sites": [["Ta", "4a", 0, 0, 0], ["V", "4b", 0.5, 0.5, 0.5], ["Cr", "4c", 0.25, 0.25, 0.25], ["Ru", "4d", 0.75, 0.75, 0.75]], "relaxed_in": "r²SCAN", "starting_structure": "a calculated one from the Alexandria database"}, "values": {"mean_charges_e": {"Ta": 0.82, "V": 0.93, "Cr": -0.13, "Ru": -1.62}, "mean_basin_volumes_Å3": {"Ta": 14.1, "V": 10.2, "Cr": 12.7, "Ru": 19.1}}, "ground_state": {"method": "r²SCAN", "program": "our DFT code", "energy_above_hull_meV_per_atom": 82, "magnetic_order": "none"}, "run_times": {"this_property": ["Our DFT code, r²SCAN single point with Bader charges (4 atoms, 16×16×16 k-mesh): 26 s on 4 vCPUs (Intel Xeon)."]}}